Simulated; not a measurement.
{"material": "amorphous Al₅₆Lu₃₃Si₁₁ oxynitride with 50% N", "nominal_atomic_percent": {"Al": 24.96, "Lu": 14.71, "N": 27.72, "O": 27.72, "Si": 4.9}, "how_its_cells_were_made": "The learned potential PET-MAD-S 1.6 cooled 6 melts of about 101 atoms (starting temperature 3600 to 4100 K) at 80 to 90 K/ps, with its pressure corrected to DFT's, to 45% of their starting temperature, and then to 300 K in a few ps. VASP, in r²SCAN+rVV10 without spin, then relaxed each glass's atoms and volume at 0 K. Springs kept the hot anions from pairing. So fast a quench leaves more disorder than a real glass has, and the composition may really crystallise or unmix.", "cell": "Number 5 of 6. One cell's values scatter about the glass's.", "atoms_in_the_cell": {"Al": 25, "Lu": 15, "N": 28, "O": 28, "Si": 5}, "structure": {"method": "A learned potential's quench, last relaxed in r²SCAN+rVV10 by our DFT code.", "cubic_cell_side_angstrom": 10.685, "positions_angstrom": {"Al": [[1.37, 2.3, 1.94], [6.74, 3.04, 0.79], [0.21, 2.55, 6.61], [7.14, 9.01, 6.61], [5.29, 6.12, 0.82], [1.22, 8.97, 9.25], [0.2, 4.57, 8.68], [3.36, 0.68, 8.62], [0.18, 10.43, 0.73], [1.16, 1.52, 9.43], [0.7, 10.02, 6.84], [6.0, 3.04, 6.47], [8.45, 0.58, 6.5], [3.05, 3.6, 7.88], [4.18, 9.95, 6.18], [5.4, 0.19, 0.91], [8.98, 9.37, 8.94], [9.97, 7.24, 7.23], [3.08, 10.33, 3.12], [5.01, 6.94, 6.77], [0.12, 5.07, 1.22], [2.14, 6.42, 7.56], [2.97, 8.53, 1.11], [7.49, 6.11, 5.28], [2.55, 6.32, 10.17]], "Lu": [[5.58, 8.74, 3.16], [9.28, 2.42, 10.36], [3.16, 2.27, 4.75], [8.97, 3.58, 3.33], [5.21, 4.78, 3.99], [5.72, 8.17, 9.38], [1.78, 7.88, 4.96], [1.03, 4.7, 4.91], [4.19, 2.82, 0.04], [10.34, 0.56, 3.98], [8.5, 5.96, 10.13], [6.36, 1.15, 3.71], [6.36, 0.85, 8.69], [8.05, 9.19, 1.09], [0.16, 7.87, 2.36]], "N": [[2.0, 3.11, 6.44], [10.59, 9.17, 4.99], [5.3, 2.81, 4.85], [4.99, 3.49, 8.01], [1.79, 5.87, 1.19], [5.35, 8.74, 7.06], [10.48, 8.84, 8.02], [1.24, 8.94, 0.42], [1.84, 1.07, 3.27], [2.11, 5.0, 8.74], [0.6, 1.5, 0.48], [8.45, 8.04, 3.28], [2.85, 4.33, 3.83], [7.63, 2.18, 6.97], [7.83, 10.18, 7.85], [8.42, 7.52, 6.11], [7.74, 4.29, 8.83], [1.68, 10.66, 8.58], [6.71, 7.12, 1.45], [4.13, 9.8, 1.68], [5.71, 4.48, 10.62], [5.5, 1.98, 1.66], [7.85, 10.05, 5.17], [7.6, 5.33, 3.6], [9.44, 6.29, 1.47], [4.04, 7.29, 0.08], [5.7, 6.23, 8.33], [4.49, 10.34, 4.4]], "O": [[7.24, 1.91, 10.2], [9.85, 4.1, 7.03], [9.99, 6.15, 8.62], [4.47, 0.75, 9.99], [0.04, 2.54, 8.55], [2.72, 2.32, 9.12], [2.68, 3.39, 1.35], [2.37, 9.6, 6.19], [8.08, 8.02, 9.71], [10.47, 2.91, 4.85], [6.67, 10.23, 2.26], [4.36, 5.41, 2.13], [7.28, 4.57, 6.21], [0.75, 6.5, 6.47], [2.33, 8.58, 2.99], [2.2, 7.58, 8.86], [9.41, 10.39, 10.33], [8.33, 3.51, 1.28], [4.42, 0.68, 7.25], [8.44, 1.62, 3.56], [10.32, 4.37, 10.36], [10.0, 10.0, 2.19], [3.32, 6.66, 6.3], [0.64, 6.45, 3.83], [6.42, 9.96, 10.41], [10.3, 0.81, 6.42], [0.26, 3.7, 2.37], [5.74, 6.59, 5.15]], "Si": [[6.0, 4.65, 8.88], [2.78, 4.85, 2.2], [8.25, 3.78, 7.32], [8.03, 6.57, 2.48], [8.92, 8.7, 4.79]]}}, "density": {"method": "The volume that VASP's r²SCAN+rVV10 gave after the learned potential's quench.", "known_error": "It was 4% from the measured density (root mean square) in 45 oxide glasses and dense films.", "g_per_cm3": 5.82}, "thermal_conductivity": {"method": "Calculated by the harmonic theory of Allen and Feldman, in r²SCAN+rVV10 without spin, by our plane-wave PAW DFT code. That relaxed the cell's atoms again at its volume, to 0.003 eV/Å, and found its force constants by perturbation theory, at 500 eV and Γ. They were interpolated to 4×4×4 wavevectors, with the long-ranged forces of the Born charges. A mode's diffusivity sums its couplings to the others by the heat flux, and we gave that sum's delta function a Gaussian's standard deviation of 1.4 meV, which is four spacings of the lower half of the modes. The modes have Bose–Einstein statistics, and the structure is frozen at every temperature. Anharmonicity, the long free paths of sound waves, any electrons' heat and a film's interfaces are left out.", "known_error": "It usually reads low, and it failed its check on films. For about 55 bulk oxide glasses at room temperature, it gave a median 0.8 of the measured value, and 0.65 to 1.1 for eight in ten. About a quarter of those were measured as diffusivities, which we multiplied by our own heat capacities. For 19 oxide and nitride films the median was 0.8 too, but that range was 0.5 to 1.6, and it predicted the changes between one laboratory's films no better than assuming none. In–Zn and In–Ga–Zn oxides read 0.45 to 0.75, and no oxide of Hf or Zr could be checked. Other temperatures are nearly unchecked, and the cold values can be much lower still, as Si₃N₄'s was at 100 K.", "at_300_k_w_per_m_k": 0.846, "along_x_y_and_z_at_300_k_w_per_m_k": [0.881, 0.866, 0.791], "by_temperature_w_per_m_k": {"100 K": 0.327, "150 K": 0.51, "200 K": 0.656, "250 K": 0.766, "300 K": 0.846, "400 K": 0.95, "500 K": 1.01, "600 K": 1.05}}, "dielectric_response": {"method": "Perturbation theory in r²SCAN+rVV10 by our DFT code, on a shifted 2×2×2 mesh, with the ions' part from the harmonic modes at Γ. One soft mode can dominate that part in a cell.", "known_error": "These weren't themselves checked against measurements. In 356 oxide cells both constants were a median 2% above those of a method in VASP, whose static constant erred by about 25% against measured oxides. That one was 1.6 to 1.8 times too high for five of nine films with much La or Zr, and only 0.4 to 0.6 of the four highest measured constants, those of Nb₂O₅, SrTa₂O₆, LaLuO₃ and a bismuth borate.", "electronic_dielectric_constant": 4.16, "static_dielectric_constant": 14.6, "mean_born_charges_e": {"Al": 2.65, "Lu": 3.53, "N": -2.54, "O": -2.25, "Si": 3.01}}, "run_times": ["r²SCAN+rVV10 relaxation, perturbation theory with a field and Allen–Feldman sums in our DFT code (101 atoms): 552 s on 16 vCPUs (AMD EPYC)."]}